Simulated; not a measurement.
{"formula": "HgCd(SCN)4", "space_group": "I-4", "property": "Bader charges", "method": {"name": "r²SCAN, with Bader's analysis of the density", "program": "our DFT code", "known_error": "In our tests on over 100 crystals, our DFT code's and VASP's mean charges of an element differed by 0.01 e in the median, and by about 0.3 e at most, in perchlorates, where our DFT code's match a calculation with all the electrons."}, "notes": ["A Bader charge is not an oxidation state: in a salt it's usually smaller, and in an alloy it also counts how the atoms share the space.", "Our own script averages the atoms' charges, and gives any maximum of the density on a bond between two like atoms of a non-metal or metalloid to those atoms.", "The values leave out spin–orbit coupling.", "The remaining notes are on the crystal's structure and ground state.", "The gap in r²SCAN is typically 20 to 30% too narrow, by our tests."], "values": {"mean_charges_e": {"Hg": 0.65, "Cd": 1.4, "C": 0.61, "N": -1.4, "S": 0.28}, "mean_basin_volumes_Å3": {"Hg": 23.0, "Cd": 17.8, "C": 11.5, "N": 20.9, "S": 28.8}}, "structure": {"cell": {"a": 11.626, "c": 4.241}, "sites": [["Hg", "2a", 0, 0, 0], ["Cd", "2c", 0, 0.5, 0.25], ["C", "8g", 0.0826, 0.2635, 0.8651], ["N", "8g", 0.0509, 0.3489, 0.98], ["S", "8g", 0.1292, 0.1457, 0.6967]], "relaxed_in": "r²SCAN", "starting_structure": "a calculated one from the Materials Project"}, "ground_state": {"method": "r²SCAN", "program": "our DFT code", "energy_above_hull_meV_per_atom": 306, "magnetic_order": "none"}, "run_times": {"this_property": ["Our DFT code, r²SCAN single point with Bader charges (14 atoms, 160 k-points): 24 s on 4 vCPUs (AMD EPYC)."]}}